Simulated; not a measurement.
{"formula": "Ca2Pt2AlSn3", "space_group": "Cm", "property": "electric field gradients and quadrupole couplings", "method": {"name": "r²SCAN", "program": "dft", "known_error": "These runs use's own PAW data, which differ from the ground state's."}, "notes": ["The gradients are for atoms at rest. Vzz is the tensor's principal value of largest size. A coupling is the size of eQVzz/h, for the isotope's tabulated quadrupole moment Q (Stone, IAEA, INDC(NDS)-0833, 2021). A site's number counts its element's sites in the structure's order.", "Spin–orbit coupling is left out, which can move the gradients at and beside Pt and Sn. In our tests it moved some heavy elements' by next to nothing, and Bi's in Bi₂Se₃ by over half."], "caution": "Some of these results are doubtful; see the notes after them.", "values": {"sites": {"Ca1": {"Vzz_1e21_V_per_m2": -3.05, "asymmetry": 0.63, "isotope": "43Ca", "quadrupole_coupling_size_MHz": 3.01, "highest_NQR_line_MHz": 0.619}, "Ca2": {"Vzz_1e21_V_per_m2": 2.59, "asymmetry": 0.7, "isotope": "43Ca", "quadrupole_coupling_size_MHz": 2.56, "highest_NQR_line_MHz": 0.52}, "Pt1": {"Vzz_1e21_V_per_m2": -9.51, "asymmetry": 0.37, "Vzz_axis": "along b"}, "Pt2": {"Vzz_1e21_V_per_m2": 6.19, "asymmetry": 0.64, "Vzz_axis": "at 42° to its shortest bond (to Al)"}, "Al": {"Vzz_1e21_V_per_m2": 3.65, "asymmetry": 0.03, "isotope": "27Al", "quadrupole_coupling_size_MHz": 12.9, "highest_NQR_line_MHz": 3.88}, "Sn1": {"Vzz_1e21_V_per_m2": 13.7, "asymmetry": 0.38}, "Sn2": {"Vzz_1e21_V_per_m2": 4.36, "asymmetry": 0.96}, "Sn3": {"Vzz_1e21_V_per_m2": 13.4, "asymmetry": 0.11}}}, "structure": {"cell": {"a": 10.893, "b": 4.349, "c": 7.412, "beta": 89.62}, "sites": [["Ca", "2a", 0, 0, 0], ["Ca", "2a", 0.1357, 0, 0.5195], ["Pt", "2a", 0.2706, 0, 0.9869], ["Pt", "2a", 0.8486, 0, 0.5037], ["Al", "2a", 0.7323, 0, 0.8055], ["Sn", "2a", 0.4207, 0, 0.2935], ["Sn", "2a", 0.4301, 0, 0.7038], ["Sn", "2a", 0.7012, 0, 0.1995]], "relaxed_in": "r²SCAN", "starting_structure": "a calculated one from the Open Quantum Materials Database"}, "ground_state": {"method": "r²SCAN", "program": "dft", "energy_above_hull_meV_per_atom": 42, "magnetic_order": "none"}, "notes_on_the_results": {"notes": ["By Löwdin's projections in the DFT code, Pt1's d orbitals hold 9.05 electrons, and dxy + dx²−y² − (dxz + dyz)/2 − dz² is 0.00, with z along the axis of Vzz; Pt2's d orbitals hold 9.06 electrons, and dxy + dx²−y² − (dxz + dyz)/2 − dz² is +0.10, with z along the axis of Vzz. These counts move charge from anions to cations, so they compare only between sites with like neighbours, and to about 0.03 electron. A positive imbalance makes Vzz more positive, but uneven p orbitals, which aren't counted, often outweigh it.", "The gradient at Pt1 and Pt2 is what is left of large parts that cancel.", "At Ca1, Ca2, Al, Sn1, Sn2 and Sn3, a coarser mesh of k-points may change the gradient by up to a quarter, or by 0.04 × 10²¹ V/m² where it is small.", "We haven't compared a gradient at Pt1 and Pt2 with measurement, so the known error doesn't cover it.", "Where the asymmetry is near 1, Vzz's sign and axis say little."]}, "run_times": {"this_property": ["r²SCAN single point with electric field gradients (8 atoms, 2,240 k-points): 3.0 min on 16 vCPUs (Intel Xeon).", "r²SCAN single point with electric field gradients on a coarser k-mesh as a check (8 atoms, 1,080 k-points): 2.5 min on 4 vCPUs (Intel Xeon).", "r²SCAN single point (8 atoms, 540 k-points): 18 s on 16 vCPUs (AMD EPYC).", "Together these used 63 vCPU-minutes."]}}